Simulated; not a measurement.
{"formula": "ScRhIrZn", "space_group": "F-43m", "property": "orbital make-up of the electronic states", "method": {"name": "r²SCAN, with Löwdin's projections of the states", "program": "our DFT code", "known_error": "In our tests on 61 crystals, our DFT code and VASP agreed within 0.05 eV on a centre and 1 point on a share nine times in ten, but another choice of orbitals often changes a share by 10 to 60% of itself, and typically moves a centre by 0.1 eV, or by 0.3 for an early metal's d and 0.7 for a metal's p."}, "notes": ["Our DFT code projects the states on free atoms' orbitals, made orthogonal by Löwdin's method, and our own script averages over energy, so counts and shares are approximate.", "A shell's centre is the mean energy of the middle 80% of its filled states, over all its element's atoms, and its marks are the means around their 10% and 90% points. Its count includes its share of the bonds, so a formally empty shell has one too.", "In our tests against measurement (in arXiv:1505.05245 and arXiv:2007.11150), r²SCAN put the d states of Zn and Cd 1.6 to 3.2 eV too high.", "Energies are from the Fermi level, and states are counted down to −12 eV, or −17 for Sc 3d and Zn 3d. A shell may have gaps between its marks, so its centre is a mean and needn't be a level. Weight in a distant band can pull a mark far out, and the centre too.", "Densities of states are of both spins, and are converged to about 5%, except beside narrow peaks and in dips. Those at the Fermi level are averaged over about 0.1 eV, so beside a steep edge they take in its tail.", "The rest of the states lies in shells that aren't named, such as most elements' outer s, or in no orbital, as between the atoms. Most metals' empty p shells aren't projected on, so their neighbours' counts and shares take in part of that weight.", "The d shell of Sc is wide enough to take in part of the neighbours' states, so its weight in the filled states and at the Fermi level can be too high.", "These states are calculated without spin–orbit coupling, which would split Ir 5d."], "values": {"filled_shells": {"Sc 3d": {"electrons_per_atom": 1.9, "centre_eV": -2.53, "lower_mark_eV": -5.1, "upper_mark_eV": -0.6}, "Rh 4d": {"electrons_per_atom": 8.5, "centre_eV": -2.17, "lower_mark_eV": -4.1, "upper_mark_eV": -0.8}, "Ir 5d": {"electrons_per_atom": 8.3, "centre_eV": -2.26, "lower_mark_eV": -4.2, "upper_mark_eV": -0.8}, "Zn 3d": {"electrons_per_atom": 10.0, "centre_eV": -6.71, "lower_mark_eV": -6.9, "upper_mark_eV": -6.1}}, "states_at_the_fermi_level_per_eV_per_atom": 0.45, "mean_states_per_eV_per_atom_in_ranges_from_the_fermi_level": {"−1.5 to 0 eV": 1.1, "−0.3 to 0 eV": 0.53, "0 to 0.3 eV": 0.39, "0 to 1.5 eV": 0.3}, "shares_at_the_fermi_level_percent": {"Rh 4d": 24, "Ir 5d": 23, "Sc 3d": 21, "Zn 3d": 1, "the rest": 32}, "states_at_the_fermi_level_per_eV_per_atom_of_its_element": {"Sc 3d": 0.37, "Rh 4d": 0.42, "Ir 5d": 0.41, "Zn 3d": 0.012}}, "structure": {"cell": {"a": 6.203}, "sites": [["Sc", "4a", 0, 0, 0], ["Rh", "4c", 0.25, 0.25, 0.25], ["Ir", "4d", 0.75, 0.75, 0.75], ["Zn", "4b", 0.5, 0.5, 0.5]], "relaxed_in": "r²SCAN", "starting_structure": "a calculated one from the Alexandria database"}, "ground_state": {"method": "r²SCAN", "program": "our DFT code", "energy_above_hull_meV_per_atom": 47, "magnetic_order": "none"}, "notes_on_the_results": {"notes": ["Within 1.5 eV of the Fermi level the density of states, per eV and atom and averaged over about 0.1 eV, is highest (2.08) at −1.35 eV. It stays above half of that from −2.83 to −0.88 eV, which reaches beyond those 1.5 eV. Within 1.5 eV of the Fermi level it is lowest (0.074) at +0.85 eV."]}, "run_times": {"this_property": ["Our DFT code, r²SCAN single point with density of states (4 atoms, 10×10×10 k-mesh, 18×18×18 k-mesh for the density of states): 11 s on 4 vCPUs (AMD EPYC)."]}}